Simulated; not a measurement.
{"series": "Capture at the (-1/-2) level of Si_C in diamond, alone and with a neighbouring defect", "what_changes": "the neighbour", "about": "These values are gathered from the members' own records, and the series may have further members that aren't given here. A pair of members is compared in the methods that have both. The methods disagree on it if two put it in opposite orders, each by more than any stated margin, and it's otherwise too close to tell if one is within that margin. Signs are counted likewise. A percentage is null where the mean size is within the margin. Agreement between methods doesn't show that they're right.", "quantities": [{"quantity": "the level above the valence band, in eV", "methods_and_checks": ["DFT, in supercells of 120 to 224 sites, with the screened hybrid HSE06, r²SCAN with 1/ε∞ of exact exchange (DD-r²SCAN), the middle-range hybrid HISS and plain r²SCAN. Each has its own band edges and its own curves, along the line between the two charges' minima. A small v is a vacancy. HSE06's levels passed their lab check, missing 55 measured ones, mostly in Si, Ge and GaN, by 0.13 eV on average (10% of the gap), while HISS's and r²SCAN's failed it. HSE06's differences within a host missed by 0.14 eV, nearly their own mean size, its only three in oxides were about 0.4 eV too shallow, and no gate oxide or silicon nitride was checked."], "members": [{"member": "Si_C–v_C", "HSE06": 2.27, "DD-r²SCAN": 2.36, "HISS": 2.48, "r²SCAN": 1.91}, {"member": "Be_C–Si_C", "note": "Its own record has further notes.", "HSE06": 4.41, "DD-r²SCAN": 4.58, "HISS": 4.83, "r²SCAN": 3.93}, {"member": "Mg_C–Si_C", "note": "Its own record has further notes. In Mg_C–Si_C(-1), Mg has left its site. In Mg_C–Si_C(-2), Mg has left its site.", "HSE06": 4.8, "DD-r²SCAN": 4.99, "HISS": 5.24, "r²SCAN": 4.28}, {"member": "Si_C–Si_C", "note": "-1 is never the stable charge. Its own record has further notes. In Si_C–Si_C(-2), Si has left its site.", "HSE06": 3.77, "DD-r²SCAN": 3.95, "HISS": 4.15, "r²SCAN": 3.31}, {"member": "Si_C–Sn_C", "note": "-1 is never the stable charge. Its own record has further notes. In Si_C–Sn_C(-1), Si has left its site. In Si_C–Sn_C(-2), Si has left its site.", "HSE06": 4.28, "DD-r²SCAN": 4.45, "HISS": 4.67, "r²SCAN": 3.8}], "agreement": {"margin": 0.03, "all methods": {"on_each_member's_sign": {"agree": 5, "disagree": 0}, "on_each_pair's_order": {"agree": 10, "disagree": 0}}, "DD-r²SCAN against HSE06": {"on_each_member's_sign": {"agree": 5, "disagree": 0}, "on_each_pair's_order": {"agree": 10, "disagree": 0}, "mean_absolute_difference_as_percent_of_the_mean_size": 4.1, "mean_absolute_difference_in_changes_between_members_as_percent_of_their_mean_size": 3.7}, "HISS against HSE06": {"on_each_member's_sign": {"agree": 5, "disagree": 0}, "on_each_pair's_order": {"agree": 10, "disagree": 0}, "mean_difference": 0.368, "mean_absolute_difference_as_percent_of_the_mean_size": 9.4, "mean_absolute_difference_in_changes_between_members_as_percent_of_their_mean_size": 8.8}, "r²SCAN against HSE06": {"on_each_member's_sign": {"agree": 5, "disagree": 0}, "on_each_pair's_order": {"agree": 10, "disagree": 0}, "mean_difference": -0.46, "mean_absolute_difference_as_percent_of_the_mean_size": 11.8, "mean_absolute_difference_in_changes_between_members_as_percent_of_their_mean_size": 6.0}}}, {"quantity": "the mean of the two charges' relaxation energies, in eV", "methods_and_checks": ["DFT, in supercells of 120 to 224 sites, with the screened hybrid HSE06, r²SCAN with 1/ε∞ of exact exchange (DD-r²SCAN), the middle-range hybrid HISS and plain r²SCAN. Each has its own band edges and its own curves, along the line between the two charges' minima. A small v is a vacancy. These missed their lab check: 20 in HSE06, mostly in GaN, were too large by 0.17 eV on average (53% of their mean), as an offset and not a factor, though changes within a host were good to 28%."], "members": [{"member": "Si_C–v_C", "HSE06": 0.08, "DD-r²SCAN": 0.08, "HISS": 0.23, "r²SCAN": 0.05}, {"member": "Be_C–Si_C", "note": "Its own record has further notes.", "HSE06": 0.43, "DD-r²SCAN": 0.43, "HISS": 0.45, "r²SCAN": 0.41}, {"member": "Mg_C–Si_C", "note": "Its own record has further notes. In Mg_C–Si_C(-1), Mg has left its site. In Mg_C–Si_C(-2), Mg has left its site.", "HSE06": 0.39, "DD-r²SCAN": 0.4, "HISS": 0.45, "r²SCAN": 0.34}, {"member": "Si_C–Si_C", "note": "-1 is never the stable charge. Its own record has further notes. In Si_C–Si_C(-2), Si has left its site.", "HSE06": 0.45, "DD-r²SCAN": 0.49, "HISS": 0.57, "r²SCAN": 0.39}, {"member": "Si_C–Sn_C", "note": "-1 is never the stable charge. Its own record has further notes. In Si_C–Sn_C(-1), Si has left its site. In Si_C–Sn_C(-2), Si has left its site.", "HSE06": 0.32, "DD-r²SCAN": 0.35, "HISS": 0.43, "r²SCAN": 0.24}], "agreement": {"margin": 0.03, "all methods": {"on_each_member's_sign": {"agree": 5, "disagree": 0}, "on_each_pair's_order": {"agree": 6, "disagree": 0, "too_close_to_tell": 4}}, "DD-r²SCAN against HSE06": {"on_each_member's_sign": {"agree": 5, "disagree": 0}, "on_each_pair's_order": {"agree": 8, "disagree": 0, "too_close_to_tell": 2}, "mean_difference": 0.016, "mean_absolute_difference_as_percent_of_the_mean_size": 4.8, "mean_absolute_difference_in_changes_between_members_as_percent_of_their_mean_size": 12.9}, "HISS against HSE06": {"on_each_member's_sign": {"agree": 5, "disagree": 0}, "on_each_pair's_order": {"agree": 6, "disagree": 0, "too_close_to_tell": 4}, "mean_difference": 0.092, "mean_absolute_difference_as_percent_of_the_mean_size": 27.5, "mean_absolute_difference_in_changes_between_members_as_percent_of_their_mean_size": 37.6}, "r²SCAN against HSE06": {"on_each_member's_sign": {"agree": 5, "disagree": 0}, "on_each_pair's_order": {"agree": 9, "disagree": 0, "too_close_to_tell": 1}, "mean_difference": -0.048, "mean_absolute_difference_as_percent_of_the_mean_size": 14.4, "mean_absolute_difference_in_changes_between_members_as_percent_of_their_mean_size": 17.6}}}, {"quantity": "the classical barrier to capturing an electron, in eV, where the level is in the gap and the curves give one under 2.5", "methods_and_checks": ["DFT, in supercells of 120 to 224 sites, with the screened hybrid HSE06, r²SCAN with 1/ε∞ of exact exchange (DD-r²SCAN), the middle-range hybrid HISS and plain r²SCAN. Each has its own band edges and its own curves, along the line between the two charges' minima. A small v is a vacancy. These missed their lab check: half of 16 in HSE06 were 0.12 to 2.3 eV where the measured activation energy is under 0.09, so a high one doesn't show that the real capture is slow."], "members": [{"member": "Si_C–v_C", "note": "HSE06's is over 2.5."}, {"member": "Be_C–Si_C", "note": "Its own record has further notes.", "r²SCAN": 0.0}, {"member": "Mg_C–Si_C", "note": "Its own record has further notes. In Mg_C–Si_C(-1), Mg has left its site. In Mg_C–Si_C(-2), Mg has left its site.", "HSE06": 0.0, "DD-r²SCAN": 0.01, "HISS": 0.03, "r²SCAN": 0.05}, {"member": "Si_C–Si_C", "note": "-1 is never the stable charge. Its own record has further notes. In Si_C–Si_C(-2), Si has left its site.", "HSE06": 0.3, "DD-r²SCAN": 0.37, "HISS": 0.43, "r²SCAN": 0.11}, {"member": "Si_C–Sn_C", "note": "-1 is never the stable charge. Its own record has further notes. In Si_C–Sn_C(-1), Si has left its site. In Si_C–Sn_C(-2), Si has left its site.", "r²SCAN": 0.02}]}]}